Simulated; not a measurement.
{"formula": "Ti2Nb4C3As3", "space_group": "C2/c", "property": "relaxed structure and formation energy", "method": {"name": "r²SCAN", "program": "dft", "known_error": "On compounds other than oxides and halides in our tests, it missed measured formation enthalpies by 0.06 eV per atom and volumes by 1.6% on average. Its competing phases and elements may have used any of our builds. Put on one zero, their energies agreed within 0.13 meV per atom in nine of ten, but about one magnetic run in fifty ended in another state."}, "notes": ["A learned potential took the relaxation's first steps, and DFT finished it. No distortion of lower symmetry was looked for, except any that an order of spins or orbitals brings, so the crystal may be unstable against one.", "The hull is built from a list of measured and predicted phases of these elements, in the same method. Most of those were relaxed by a learned potential and then loosely by DFT, which in a few left the potential's cell as it was.", "In our tests the cohesive energies of 22 transition metals missed by 0.4 eV per atom on average, and a compound carries its elements' errors in proportion.", "The states at the Fermi level are averaged over about 0.1 eV.", "A label such as Nb1 counts that element's sites, in the structure's order.", "The formation energy is relative to ω-Ti (lower in r²SCAN than its usual form), bcc Nb, graphite and black As (not its usual form).", "Our list of phases has no other structure of this formula, so none was compared."], "values": {"formation_energy_eV_per_atom": -0.877, "energy_above_hull_meV_per_atom": 0, "cohesive_energy_eV_per_atom": 6.42, "band_gap_eV": 0.0, "states_at_fermi_level_per_eV_per_atom": 0.25, "unenhanced_sommerfeld_coefficient_mJ_per_K2_per_mol_of_atoms": 0.58, "density_g_per_cm3": 7.21, "volume_Å3_per_atom": 13.97, "magnetic_order": "none", "dimensions_of_bonding": 3, "is_polar": false, "nearest_neighbours_Å": {"Ti–C": 2.18, "Nb–C": 2.21, "Ti–As": 2.6}, "neighbours": {"Ti": "3 C (2 at 2.18 and 1 at 2.22 Å), 3 As (1 at 2.60 and 2 at 2.61 Å), 1 Ti at 2.94 Å and 8 Nb at 2.95 to 3.31 Å [TiC₃As₃ octahedron, angles 76 to 96°]", "Nb1 and Nb2": "3 C at 2.21 to 2.26 Å, 3 As at 2.65 to 2.67 Å, 4 Ti at 2.95 to 3.31 Å and 5 Nb at 2.96 to 3.31 Å [NbC₃As₃ octahedron, angles 78 to 97°]", "C1": "4 Nb at 2.21 Å and 2 Ti at 2.22 Å", "C2": "2 Ti at 2.18 Å and 4 Nb (2 at 2.21, 1 at 2.25 and 1 at 2.26 Å)", "As1 and As2": "2 Ti at 2.60 to 2.61 Å and 4 Nb at 2.65 to 2.67 Å"}, "lowest_mixture_of_other_formulas": [{"formula": "Nb3CAs2", "space_group": "P6_3/mmc", "share_of_atoms": 0.545, "formation_energy_eV_per_atom": -0.782, "structure_is_from": "our own calculations"}, {"formula": "Ti4Nb2C3As3", "space_group": "C2/c", "share_of_atoms": 0.273, "formation_energy_eV_per_atom": -0.954, "structure_is_from": "OQMD"}, {"formula": "Ti5NbC6", "space_group": "C2/m", "share_of_atoms": 0.182, "formation_energy_eV_per_atom": -0.95, "structure_is_from": "Alexandria"}], "energy_above_that_mixture_meV_per_atom": -18}, "structure": {"cell": {"a": 9.9, "b": 5.721, "c": 12.288, "beta": 105.57}, "sites": [["Ti", "8f", 0.0506, 0.0826, 0.9046], ["Nb", "8f", 0.1149, 0.4151, 0.0955], ["Nb", "8f", 0.2191, 0.4173, 0.4047], ["C", "4c", 0.25, 0.25, 0], ["C", "8f", 0.0814, 0.2438, 0.5], ["As", "4e", 0, 0.593, 0.25], ["As", "8f", 0.1619, 0.0787, 0.2499]], "relaxed_in": "r²SCAN", "before_relaxation": {"source": "a calculated one from the Open Quantum Materials Database", "space_group": "C2/c", "cell": {"a": 9.89, "b": 5.71, "c": 12.426, "beta": 105.39}, "sites": [["Ti", "8f", 0.0511, 0.0829, 0.9057], ["Nb", "8f", 0.1149, 0.4147, 0.0955], ["Nb", "8f", 0.2191, 0.417, 0.4046], ["C", "4c", 0.25, 0.25, 0], ["C", "8f", 0.0815, 0.2444, 0.5], ["As", "4e", 0, 0.5939, 0.25], ["As", "8f", 0.161, 0.077, 0.25]]}}, "notes_on_the_results": {"notes": ["Through its 3 C and 3 As, Ti shares a face with 1 Ti, edges with 1 Ti and 8 Nb, and corners with 1 Ti (Ti–C–Ti 180°) and 8 Nb. Through its 3 C and 3 As, each Nb shares a face with 1 Nb, edges with 4 Ti and 5 Nb, and corners with 4 Ti and 5 Nb (Nb–C/As–Nb 135 to 180°).", "The relaxed crystal is itself among the listed phases, one from OQMD.", "No lower state came from starting with parallel or opposed spins."]}, "run_times": {"relaxation_and_ground_state": ["The learned potential PET-MAD, first guess at the structure, which DFT may not use (24 atoms): 10 s on 4 vCPUs (AMD EPYC).", "r²SCAN single point, 12 runs: from 9 s (24 atoms, 32 k-points, spin-polarised) to 58 s (48 atoms, 54 k-points, spin-polarised, light settings) on 16 vCPUs, summing to 4.4 min.", "r²SCAN relaxation (24 atoms, 144 k-points, 5 steps): 28 s on 16 vCPUs (Intel Xeon).", "r²SCAN single point with band energies (24 atoms, 144 k-points, bands at 219 k-points): 67 s on 16 vCPUs (Intel Xeon).", "Together these used 96 vCPU-minutes."]}}